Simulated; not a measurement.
{"formula": "SrZnP14", "space_group": "Pnma", "property": "spin–orbit splittings at the band edges", "method": {"name": "r²SCAN with spin–orbit coupling", "program": "dft", "known_error": "In our tests on 11 semiconductors with no atom heavier than tellurium, r²SCAN's split-off energies were typically 5% under the measured ones (in Carrier and Wei, arXiv:cond-mat/0403409), while its gaps are usually too narrow, and its spin splittings have had only one test against measurement (Sakano et al., arXiv:1205.3005)."}, "notes": ["The bands, and so the gap, were made self-consistent with spin–orbit coupling, with no atom moved.", "The crystal has an inversion, which with time reversal keeps every level twofold, so no band's spins are split.", "Coordinates of k are in the reciprocal axes of the conventional cell.", "The remaining notes are on the crystal's structure and ground state.", "The gap in r²SCAN is typically 20 to 30% too narrow, by our tests."], "values": {"r²SCAN_gap_without_the_coupling_eV": 1.35, "r²SCAN_gap_with_the_coupling_eV": 1.35, "valence_top_at": "Γ", "conduction_bottom_at": "near k = (0.29, 0.2, 0.41)", "valence_spin_splitting_meV": 0, "valence_spin_splitting_coefficient_α_eV_Å": 0, "conduction_spin_splitting_meV": 0, "conduction_spin_splitting_coefficient_α_eV_Å": 0}, "structure": {"cell": {"a": 12.777, "b": 9.857, "c": 10.606}, "sites": [["Sr", "4c", 0.1969, 0.25, 0.0557], ["Zn", "4c", 0.3223, 0.25, 0.4951], ["P", "4c", 0.0602, 0.25, 0.7226], ["P", "4c", 0.1798, 0.25, 0.3478], ["P", "4c", 0.4177, 0.25, 0.8988], ["P", "4c", 0.4712, 0.25, 0.3506], ["P", "8d", 0.0283, 0.0783, 0.851], ["P", "8d", 0.0652, 0.5865, 0.7157], ["P", "8d", 0.0792, 0.0819, 0.4142], ["P", "8d", 0.1415, 0.5563, 0.1266], ["P", "8d", 0.1765, 0.5796, 0.3273]], "relaxed_in": "r²SCAN", "starting_structure": "a guess, made by putting other elements into another crystal's structure, and relaxing or resizing it with learned potentials"}, "ground_state": {"method": "r²SCAN", "program": "dft", "energy_above_hull_meV_per_atom": 0, "magnetic_order": "none"}, "notes_on_the_results": {"notes": ["Without the coupling, neither edge is a threefold level that lies clear of the other bands, so no split-off energy is given."]}, "run_times": {"this_property": ["r²SCAN+SOC single point with band energies (64 atoms, 8 k-points, with a search for the band edges over many further k-points): 55 s on 16 vCPUs (AMD EPYC)."]}}